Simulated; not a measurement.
{"subject": "Diffusion of one Ge adatom on bare NiSi(010), in the setting Pnma, whose b is the shortest axis", "series": ["Adatoms on bare NiSi(010), in the setting Pnma, whose b is the shortest axis, in which the adatom changes", "Ge adatoms on bare faces of compounds and semiconductors, in which the substrate changes"], "substrate": "The cell has Ni₄₀Si₄₀ and one adatom, in 10.18 × 11.09 Å at 90°, and is 22.1 Å high. The slab was cut from the bulk crystal, with 5 atomic layers. The lowest 2 are held at the bulk's places. Its lattice constants are r²SCAN+rVV10's. This five-layer slab takes a (1×2) distortion of up to 0.5 Å, which is calculated and not a measured one, and an adsorbate can change it. So a structure in which the slab's atoms have moved far can count some of that gain as binding. The clean slab was relaxed in each semilocal method, also from one random shake, which found nothing lower by over 0.02 eV.", "method": {"r²SCAN+rVV10": "Plane-wave PAW in the DFT code, with a cutoff of 510 eV (the middle of a smooth one), 3 × 3 k-points centred on Γ, Gaussian smearing of 0.15 eV extrapolated to zero, and a dipole correction. Sites and saddles were run without spin, unless a test of each found a lower magnetic state. Each site and saddle is converged to 0.03 eV/Å on DFT's own forces, and each saddle's DFT curvature along its path is negative or nearly zero, unless a doubt says otherwise. Forces had an SCF tolerance of 1e-6 eV an atom, which is looser than the default. Each energy had the default, and the program's search for lower electronic states.", "rev-vdW-DF2": "Converged in the same way in the same cell, with a cutoff of 420 eV. Its points began at r²SCAN+rVV10's, and it had no search of its own for other sites or paths.", "RPBE": "Converged in the same way in the same cell, with a cutoff of 420 eV. Its points began at r²SCAN+rVV10's, and it had no search of its own for other sites or paths.", "search": "The learned potential PET-OMat-S v1.0.0 and then PET-OMAD-S v1.0.0, corrected to this case's 75 r²SCAN+rVV10 points, proposed the structures. From 25 unlike places it found 8 sites and traced 22 paths between sites. Exchange with the surface's atoms isn't covered. Every energy here is DFT's, but which sites a saddle joins, and the stability of each point in other directions, rest on that corrected potential.", "left_out": "The energies have no zero-point or thermal part, and no spin–orbit coupling. The cell is neutral, and the surface has no defects but those named."}, "known_errors": ["Against 87 measured barriers on flat faces, mostly of metals, r²SCAN+rVV10's median error is 26% (0.08 eV), more often too high than too low, which misses our mark of 20%. Between cases that share an adatom or a substrate and differ by over 0.1 eV, it has the right order in 169 of 186 pairs, with a mean error of 47% of the mean difference. The measurements have errors too, and those of different laboratories sometimes differ severalfold. Only 9 of them aren't on metals (Ge(001), Si(001), TiO2(110), graphene), and there the median error is 31% (0.09 eV), or 26% in PBEsol.", "Against 26 measured adsorption energies of metal atoms, nearly all on metals, r²SCAN+rVV10's median error is 26% (0.53 eV; always guessing the measured median gives 15%), and it binds too strongly in 21. That misses our mark of 10%.", "A harder search from other starts, begun on another potential, was made for 19 random cases of this sort (4 slower ones, on the less symmetric faces above all, had not ended, and may do worse). It changed 1 of 18 barriers by over 0.03 eV (+0.12 eV), and 3 more had a value in only one of the searches. Rearranged structures are only met by chance, and it met one over 0.1 eV below the usual search's lowest in 4 of those cases. In one its lowest site was 0.1 eV (3%) lower.", "Thicker or wider slabs of this sort weren't tried with an adatom."], "meanings": "An adsorption energy is from the clean slab and the free atom, and is negative where the atom binds. A barrier for hopping is the highest saddle on the lowest route that was found from the adatom's lowest site to a copy of it, less that site's energy. A structure counts as rearranged, and not as a site, if an atom of the slab has left its place, or if the adatom lies over 2 Å below where it would touch the slab from above (by covalent radii).", "doubts": ["Some of these results are doubtful; see the notes after them."], "energies_eV": {"barrier for hopping, in the easiest direction": {"r²SCAN+rVV10": 0.793, "rev-vdW-DF2": 0.711, "RPBE": 0.718}, "barrier for hopping, in any other direction": {"r²SCAN+rVV10": 1.033, "rev-vdW-DF2": 0.833, "RPBE": 0.902}, "adsorption energy": {"r²SCAN+rVV10": -4.808, "rev-vdW-DF2": -4.566, "RPBE": -4.07}}, "agreement_between_methods": ["The barrier for hopping spans 0.082 eV among these 3 methods, or 11% of their mean size.", "The adsorption energy spans 0.738 eV among these 3 methods, or 16% of their mean size.", "They agree on the sign of each energy that more than one of them gives."], "rates_per_second": {"about": "At 25, 100, 250 and 400 °C, for crossing one copy of that saddle from the site that its barrier counts from, by transition-state theory with no tunnelling or recrossing. Every method takes r²SCAN+rVV10's prefactors, which treat the adatom alone, on a held slab, as a quantum harmonic oscillator. The prefactors haven't been checked against measurements, and an error of 0.1 eV in a barrier changes a rate 49-fold at 25 °C and 5.6-fold at 400 °C.", "hopping, in the easiest direction": {"prefactor": "3.4e12, 3.4e12, 3.4e12, 3.4e12 (from vibrations of 3.8, 3.9 and 5.2 THz at the site, and 4.2 and 5.6 THz across the saddle)", "r²SCAN+rVV10": "1.3e-1, 6.6e1, 7.7e4, 3.9e6", "rev-vdW-DF2": "3.2e0, 8.4e2, 4.7e5, 1.6e7", "RPBE": "2.5e0, 6.8e2, 4.1e5, 1.4e7", "fastest_over_slowest": "24, 13, 6.2, 4.1"}, "hopping, in any other direction": {"prefactor": "4.2e12, 4.2e12, 4.1e12, 4.1e12 (from vibrations of 3.8, 3.9 and 5.2 THz at the site, and 3.3 and 5.8 THz across the saddle)", "r²SCAN+rVV10": "1.4e-5, 4.6e-2, 4.6e2, 7.6e4", "rev-vdW-DF2": "3.5e-2, 2.3e1, 3.9e4, 2.4e6", "RPBE": "2.4e-3, 2.7e0, 8.5e3, 7.3e5", "fastest_over_slowest": "2.4e3, 5.0e2, 84, 31"}}, "routes_in_r²SCAN+rVV10": {"barrier for hopping, in the easiest direction": "On the corrected potential the route has 2 moves, of 3.0 and 3.0 Å, and advances by (-5.1, 0.0) Å.", "barrier for hopping, in any other direction": "On the corrected potential the route has 9 moves, of 3.0, 1.9, 0.9, 0.6, 1.7, 3.0, 0.6, 0.9 and 2.3 Å, and advances by (5.1, 11.1) Å."}, "sites_and_saddles_in_r²SCAN+rVV10": {"lowest site": {"nearest_neighbours_A": "1 Si at 2.40, 1 Ni at 2.42, 1 Si at 2.50, 1 Ni at 2.79", "height_over_the_clean_slab's_outermost_atom_A": 1.04, "most_displaced_atom_of_the_slab": "Si, by 0.90 Å, with its neighbours 1 Ni at 2.25, 1 Ni at 2.32, 1 Ge at 2.40, 1 Si at 2.46, 1 Ni at 2.47, 1 Ni at 2.50 Å", "adatom's_Bader_charge_e": 0.07, "adatom's_Hirshfeld_moment_muB": 0.0, "change_in_the_work_function_eV": -0.06, "atoms_around_the_adatom_A": "Ge 0.00 0.00 0.00; Si 0.28 2.20 -0.93; Ni 1.09 -1.93 -0.98; Si -2.24 -0.56 -0.95; Ni 1.22 0.46 -2.46; Si -0.41 -1.21 -2.54; Ni -1.28 1.05 -2.45; Si 2.88 -0.59 -0.96; Ni -1.42 -2.83 -1.14; Ni -1.44 3.63 -1.07"}, "saddle of the hop in the easiest direction": {"energy_over_the_lowest_site_eV": 0.793, "nearest_neighbours_A": "1 Si at 2.33, 1 Si at 2.41, 1 Ni at 2.77", "height_over_the_clean_slab's_outermost_atom_A": 1.36, "most_displaced_atom_of_the_slab": "Si, by 0.92 Å, with its neighbours 1 Ni at 2.24, 1 Ni at 2.27, 1 Ge at 2.33, 1 Ni at 2.39, 1 Si at 2.42, 1 Ni at 2.44 Å", "adatom's_Bader_charge_e": -0.05, "adatom's_Hirshfeld_moment_muB": 0.0, "change_in_the_work_function_eV": -0.08, "adatom's_rough_share_of_the_motion_along_the_path": 0.91, "atoms_around_the_adatom_A": "Ge 0.00 0.00 0.00; Si 1.27 -1.39 -1.38; Si -1.41 1.43 -1.33; Ni -0.41 -0.24 -2.73; Ni -0.54 -2.70 -1.38; Si 0.48 1.99 -2.84; Ni 2.13 0.36 -2.76; Ni 1.99 2.82 -1.40; Ni -0.52 3.62 -1.50; Si -2.05 -1.87 -2.84; Ni -2.97 0.36 -2.76"}, "saddle of the hop in another direction": {"energy_over_the_lowest_site_eV": 1.033, "nearest_neighbours_A": "1 Ni at 2.33, 1 Ni at 2.36", "height_over_the_clean_slab's_outermost_atom_A": 1.8, "most_displaced_atom_of_the_slab": "Si, by 0.18 Å", "adatom's_Bader_charge_e": 0.26, "adatom's_Hirshfeld_moment_muB": 0.0, "change_in_the_work_function_eV": -0.02, "adatom's_rough_share_of_the_motion_along_the_path": 0.9, "atoms_around_the_adatom_A": "Ge 0.00 0.00 0.00; Ni 1.38 0.15 -1.87; Ni -1.21 -0.72 -1.89; Si 0.50 -2.17 -1.62; Si -1.97 1.53 -1.81; Si 0.64 2.61 -1.80; Si -0.18 0.29 -3.54; Si 3.23 1.55 -1.84; Ni -3.72 0.02 -1.90"}, "other site 1": {"energy_over_the_lowest_site_eV": 0.676, "nearest_neighbours_A": "1 Ni at 2.28, 1 Si at 2.42, 1 Ni at 2.64", "height_over_the_clean_slab's_outermost_atom_A": 1.19, "most_displaced_atom_of_the_slab": "Ni, by 1.08 Å, with its neighbours 1 Si at 2.24, 1 Ge at 2.28, 1 Si at 2.30, 1 Si at 2.43, 1 Ni at 2.46, 1 Si at 2.57, 1 Ni at 2.62, 1 Ni at 2.67 Å", "adatom's_Bader_charge_e": 0.08, "adatom's_Hirshfeld_moment_muB": 0.0, "change_in_the_work_function_eV": -0.03, "atoms_around_the_adatom_A": "Ge 0.00 0.00 0.00; Ni -0.13 -1.95 -1.17; Si -1.66 1.57 -0.81; Ni 2.23 -0.81 -1.17; Si 0.73 -0.02 -2.65; Ni -2.47 -0.67 -1.23; Ni -0.09 2.20 -2.55; Si -1.65 -1.84 -2.89; Si 1.54 3.27 -1.24; Si 1.74 -3.17 -1.24; Ni 2.45 1.58 -2.60; Ni -2.62 1.58 -2.86"}}, "clean_surface": {"work_function_eV": {"r²SCAN+rVV10": 4.83, "rev-vdW-DF2": 4.97, "RPBE": 4.65}, "top_layer's_d_band_centre_from_the_Fermi_level_eV": {"r²SCAN+rVV10": {"Ni": -1.93}}}, "free_atom": {"moment_muB": {"r²SCAN+rVV10": 2.0, "rev-vdW-DF2": 2.0, "RPBE": 2.0}}, "notes_on_the_results": {"doubts": ["At the lowest site an atom far from the adatom has moved by 0.9 Å, so its energy probably depends on the cell's size.", "At the saddle of the hop in the easiest direction an atom far from the adatom has moved by 0.9 Å, so its energy probably depends on the cell's size.", "At the other site 1 an atom far from the adatom has moved by 0.7 Å, so its energy probably depends on the cell's size."]}, "run_times": ["r²SCAN+rVV10 relaxation of a clean slab (80 atoms): 416 s on 16 vCPUs (AMD EPYC).", "search for sites and paths on the learned potential PET-OMat-S v1.0.0 (81 atoms): 320 s on 8 vCPUs (Intel Xeon).", "r²SCAN+rVV10 single points that steer the search in the DFT code, 11 runs (81 atoms): 14 to 22 s each on one H100.", "search for sites and paths on the learned potential PET-OMAD-S v1.0.0, corrected to the DFT points so far (81 atoms): 1,376 s on 8 vCPUs (AMD EPYC).", "search for sites and paths on the learned potential PET-OMAD-S v1.0.0, corrected to the DFT points so far, 4 runs (81 atoms): 293 to 691 s each on 16 vCPUs (Intel Xeon).", "r²SCAN+rVV10 points that settle a minimum, and its search for lower states, in the DFT code, 3 runs (81 atoms): 37 to 62 s each on one H100.", "r²SCAN+rVV10 points that settle a saddle, and its search for lower states, in the DFT code, 9 runs (81 atoms): 33 to 78 s each on one H100.", "r²SCAN+rVV10 single point of a clean slab, with the search for lower states, in the DFT code (80 atoms): 361 s on 16 vCPUs (AMD EPYC).", "r²SCAN+rVV10 states of a free atom in the DFT code (1 atoms): 141 s on 8 vCPUs (AMD EPYC).", "r²SCAN+rVV10 single points for the adatom's vibrations in the DFT code, 3 runs (81 atoms): 23 to 24 s each on one H100.", "rev-vdW-DF2 relaxation of a clean slab, 2 runs (80 atoms): 69 to 359 s each on 16 vCPUs (AMD EPYC).", "rev-vdW-DF2 single point of a clean slab, with the search for lower states, in the DFT code (80 atoms): 268 s on 16 vCPUs (AMD EPYC).", "rev-vdW-DF2 states of a free atom in the DFT code (1 atoms): 137 s on 8 vCPUs (AMD EPYC 9755).", "rev-vdW-DF2 points that settle a minimum, and its search for lower states, in the DFT code (81 atoms): 32 s on one H100.", "rev-vdW-DF2 points that settle a saddle, and its search for lower states, in the DFT code, 3 runs (81 atoms): 30 to 35 s each on one H100.", "RPBE relaxation of a clean slab, 2 runs (80 atoms): 72 to 284 s each on 16 vCPUs (AMD EPYC).", "RPBE single point of a clean slab, with the search for lower states, in the DFT code (80 atoms): 242 s on 16 vCPUs (AMD EPYC).", "RPBE states of a free atom in the DFT code (1 atoms): 73 s on 8 vCPUs (AMD EPYC 9755).", "RPBE points that settle a minimum, and its search for lower states, in the DFT code (81 atoms): 41 s on one H100.", "RPBE points that settle a saddle, and its search for lower states, in the DFT code, 3 runs (81 atoms): 27 to 29 s each on one H100."]}